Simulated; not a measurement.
{"formula": "C12H12Br2CdN4O6", "space_group": "Fdd2", "property": "spin–orbit splittings at the band edges", "method": {"name": "r²SCAN with spin–orbit coupling", "program": "dft", "known_error": "In our tests on 11 semiconductors with no atom heavier than tellurium, r²SCAN's split-off energies were typically 5% under the measured ones (in Carrier and Wei, arXiv:cond-mat/0403409), while its gaps are usually too narrow, and its spin splittings have had only one test against measurement (Sakano et al., arXiv:1205.3005)."}, "notes": ["The bands, and so the gap, were made self-consistent with spin–orbit coupling, with no atom moved.", "Coordinates of k are in the reciprocal axes of the conventional cell.", "The remaining notes are on the crystal's structure and ground state.", "The gap in r²SCAN+rVV10 is typically 20 to 30% too narrow, by our tests."], "structure": {"cell": {"a": 15.563, "b": 56.585, "c": 3.888}, "sites": [["Cd", "8a", 0, 0, 0.0011], ["C", "16b", 0.0083, 0.2164, 0.577], ["C", "16b", 0.0215, 0.1745, 0.6287], ["C", "16b", 0.0224, 0.3047, 0.198], ["C", "16b", 0.0961, 0.4039, 0.6043], ["C", "16b", 0.0985, 0.1746, 0.4406], ["C", "16b", 0.1246, 0.4465, 0.574], ["O", "16b", 0.0138, 0.1338, 0.6609], ["O", "16b", 0.0767, 0.3456, 0.4615], ["O", "16b", 0.1074, 0.2366, 0.2548], ["N", "16b", 0.0165, 0.3473, 0.2595], ["N", "16b", 0.0813, 0.2167, 0.386], ["H", "16b", 0.0225, 0.2666, 0.1172], ["H", "16b", 0.0385, 0.4098, 0.4702], ["H", "16b", 0.0813, 0.305, 0.3453], ["H", "16b", 0.0678, 0.4488, 0.4176], ["H", "16b", 0.1297, 0.3909, 0.4463], ["H", "16b", 0.0767, 0.3942, 0.8347], ["Br", "16b", 0.0475, 0.0315, 0.4992]], "relaxed_in": "r²SCAN+rVV10", "starting_structure": "a measured one from the Crystallography Open Database"}, "values": {"r²SCAN_gap_without_the_coupling_eV": 2.17, "r²SCAN_gap_with_the_coupling_eV": 2.13, "valence_top_at": "zone-boundary point k = (1, 0, 0)", "conduction_bottom_at": "near k = (0.97, 0.92, 0.03)", "valence_spin_splitting_meV": 0, "conduction_spin_splitting_meV": 0}, "ground_state": {"method": "r²SCAN+rVV10", "program": "dft", "energy_above_hull_meV_per_atom": 473, "magnetic_order": "none"}, "notes_on_the_results": {"notes": ["Without the coupling, neither edge is a threefold level that lies clear of the other bands, so no split-off energy is given.", "Spins at the valence edge: the band's two branches lie within 1 meV of each other. At the zone-boundary point k = (1, 0, 0) the level is fourfold, or nearly, so no one linear coefficient describes it.", "Spins at the conduction edge: the band's two branches lie within 1 meV of each other. The edge lies 0.047 Å⁻¹ from the zone-boundary point k = (1, 1, 0), where time reversal makes them meet, and 1.7 meV lower than the band there. That is more than the splitting, so the edge has been moved by something else, and no linear coefficient describes it."]}, "run_times": {"this_property": ["r²SCAN single point, 2 runs (74 atoms): 22 s (45 k-points) and 25 s (36 k-points) on 16 vCPUs (AMD EPYC).", "r²SCAN single point with band energies, 3 runs (74 atoms, 36 k-points): from 30 s (bands at 7 k-points) to 57 s (bands at 43 k-points) on 16 vCPUs (AMD EPYC), summing to 2.1 min.", "r²SCAN+SOC single point with band energies (74 atoms, 36 k-points, with a search for the band edges over many further k-points): 4.2 min on 16 vCPUs (AMD EPYC).", "Together these used 1.9 vCPU-hours."]}}